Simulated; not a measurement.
{"formula": "BaPt4B4", "space_group": "I4/m", "property": "orbital make-up of the electronic states", "method": {"name": "r²SCAN, with Löwdin's projections of the states", "program": "our DFT code", "known_error": "In our tests on 61 crystals, our DFT code and VASP agreed within 0.05 eV on a centre and 1 point on a share nine times in ten, but another choice of orbitals often changes a share by 10 to 60% of itself, and typically moves a centre by 0.1 eV, or by 0.3 for an early metal's d and 0.7 for a metal's p."}, "notes": ["Our DFT code projects the states on free atoms' orbitals, made orthogonal by Löwdin's method, and our own script averages over energy, so counts and shares are approximate.", "A shell's centre is the mean energy of the middle 80% of its filled states, over all its element's atoms, and its marks are the means around their 10% and 90% points. Its count includes its share of the bonds, so a formally empty shell has one too.", "Energies are from the Fermi level, and states are counted down to −12 eV, or −17 for Ba 5p and B 2p. A shell may have gaps between its marks, so its centre is a mean and needn't be a level. Weight in a distant band can pull a mark far out, and the centre too.", "Densities of states are of both spins, and are converged to about 5%, except beside narrow peaks and in dips. Those at the Fermi level are averaged over about 0.1 eV, so beside a steep edge they take in its tail.", "The rest of the states lies in shells that aren't named, such as most elements' outer s, or in no orbital, as between the atoms. Most metals' empty p shells aren't projected on, so their neighbours' counts and shares take in part of that weight.", "The empty d shell of Ba is projected on for the shares, and not for the counts.", "The d shell of Ba is wide enough to take in part of the neighbours' states, so its weight at the Fermi level can be too high.", "These states are calculated without spin–orbit coupling, which would split Ba 5p and Pt 5d."], "values": {"filled_shells": {"Ba 5p": {"electrons_per_atom": 6.0, "centre_eV": -13.35, "lower_mark_eV": -14.1, "upper_mark_eV": -10.8}, "Pt 5d": {"electrons_per_atom": 8.8, "centre_eV": -4.66, "lower_mark_eV": -7.6, "upper_mark_eV": -2.4}, "B 2p": {"electrons_per_atom": 2.5, "centre_eV": -4.98, "lower_mark_eV": -9.3, "upper_mark_eV": -1.1}}, "states_at_the_fermi_level_per_eV_per_atom": 0.19, "mean_states_per_eV_per_atom_in_ranges_from_the_fermi_level": {"−1.5 to 0 eV": 0.29, "−0.3 to 0 eV": 0.19, "0 to 0.3 eV": 0.19, "0 to 1.5 eV": 0.28}, "shares_at_the_fermi_level_percent": {"Pt 5d": 37, "B 2p": 36, "Ba 5d": 10, "the rest": 17}, "states_at_the_fermi_level_per_eV_per_atom_of_its_element": {"Ba 5d": 0.16, "Pt 5d": 0.15, "B 2p": 0.15}}, "structure": {"cell": {"a": 8.499, "c": 3.534}, "sites": [["Ba", "2a", 0, 0, 0], ["Pt", "8h", 0.166, 0.4162, 0], ["B", "8h", 0.2249, 0.6759, 0]], "relaxed_in": "r²SCAN", "starting_structure": "a calculated one from the Alexandria database"}, "ground_state": {"method": "r²SCAN", "program": "our DFT code", "energy_above_hull_meV_per_atom": 77, "magnetic_order": "none"}, "notes_on_the_results": {"notes": ["Within 1.5 eV of the Fermi level the density of states, per eV and atom and averaged over about 0.1 eV, is highest (0.38) at −0.65 eV. Within 1.5 eV of the Fermi level it is lowest (0.19) at the Fermi level."]}, "run_times": {"this_property": ["Our DFT code, r²SCAN single point with density of states, 2 runs (9 atoms, 11×11×11 k-mesh, 20×20×20 k-mesh for the density of states): 55 to 64 s each on 16 vCPUs (Intel Xeon).", "Of these, the runs added for the analysis of the shells (methods run: r²SCAN) used 17 vCPU-minutes.", "Of these, the runs added for the analysis of the Fermi level (methods run: r²SCAN) used 15 vCPU-minutes.", "A calculation may also rest on runs that weren't added for it."]}}